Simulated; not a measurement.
{"formula": "RbYSnS3", "space_group": "Pnma", "property": "Mössbauer parameters", "of": {"nucleus": "119Sn"}, "method": {"name": "r²SCAN+rVV10", "program": "dft", "known_error": "In our tests its isomer shifts missed 27 measured ones by 0.12 mm/s on average, and its splittings were typically a quarter off, and too large for tin(II)."}, "notes": ["The parameters are for atoms at rest. Velocities are for the γ ray of 23.87 keV. The splitting has the sign of eQVzz, for the excited level's tabulated quadrupole moment Q of −132 mb (Stone, IAEA, INDC(NDS)-0833, 2021).", "The isomer shift is against CaSnO₃ or SnO₂, from the density at the nucleus by a straight line that is fitted to the measured shifts of 27 sites. How well it ranks similar crystals hasn't been tested.", "Spin–orbit coupling is left out, which can move the gradients at and beside Sn. In our tests it moved some heavy elements' by next to nothing, and Bi's in Bi₂Se₃ by over half.", "The remaining notes are on the crystal's structure and ground state.", "The gap in r²SCAN+rVV10 is typically 20 to 30% too narrow, by our tests."], "structure": {"cell": {"a": 15.194, "b": 4.008, "c": 11.694}, "sites": [["Rb", "4c", 0.2322, 0.25, 0.0965], ["Y", "4c", 0.4953, 0.25, 0.1434], ["Sn", "4c", 0.0446, 0.25, 0.9091], ["S", "4c", 0.0984, 0.25, 0.5426], ["S", "4c", 0.3692, 0.25, 0.3192], ["S", "4c", 0.4201, 0.25, 0.732]], "relaxed_in": "r²SCAN+rVV10", "starting_structure": "a calculated one from the Open Quantum Materials Database"}, "values": {"sites": {"Sn": {"isomer_shift_mm_per_s": 2.75, "quadrupole_splitting_mm_per_s": 1.18, "Vzz_1e21_V_per_m2": -14.2, "asymmetry": 0.05, "Vzz_axis": "at 41° to its shortest bond (to S)"}}}, "ground_state": {"method": "r²SCAN+rVV10", "program": "dft", "energy_above_hull_meV_per_atom": 40, "magnetic_order": "none"}, "notes_on_the_results": {"notes": ["By Löwdin's projections, Sn's valence shell holds 1.61 s and 2.03 p electrons, of which the p orbital along the axis of Vzz holds 0.78 electrons, and the two across it 0.62 each on average. These counts move charge from anions to cations, so they compare only between sites with like neighbours, and to about 0.03 electron. In our tests an imbalance of under 0.2 electron followed the gradient poorly. In a few test crystals an s electron was worth about +3.6 mm/s of shift, and a p electron −0.4."]}, "run_times": {"this_property": ["r²SCAN+rVV10 single point with electric field gradients (24 atoms, 60 k-points): 8 s on 16 vCPUs (AMD EPYC).", "r²SCAN+rVV10 single point (24 atoms, 60 k-points): 11 s on 16 vCPUs (AMD EPYC).", "Together these used 5.1 vCPU-minutes."]}}